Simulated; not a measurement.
{"formula": "RbEr2Cu3S5", "space_group": "Cmcm", "property": "relaxed structure and formation energy", "method": {"name": "r²SCAN", "program": "our DFT code", "known_error": "On compounds of trivalent lanthanides with 4f in the core in our tests, it missed measured volumes by 1.5% and five formation enthalpies by 0.1 eV per atom on average. Its competing phases and elements may have used any of our builds. Put on one zero, their energies agreed within 0.13 meV per atom in nine of ten, but about one magnetic run in fifty ended in another state."}, "notes": ["A learned potential took the relaxation's first steps, and DFT finished it. No distortion of lower symmetry was looked for, except any that an order of spins or orbitals brings, so the crystal may be unstable against one.", "The hull is built from a list of measured and predicted phases of these elements, in the same method. Most of those were relaxed by a learned potential and then loosely by DFT, which in a few left the potential's cell as it was.", "A label such as Cu1 counts that element's sites, in the structure's order.", "The formation energy is relative to bcc Rb, hcp Er (taken without spin, though weak 5d moments would lower that metal by about 20 meV per atom in r²SCAN with 4f frozen), fcc Cu and orthorhombic S₈.", "Our list of phases has no other structure of this formula, so none was compared.", "Er is calculated as trivalent, with its 4f electrons held in the core, so their moment and levels are left out. Its PAW file is pslibrary's, regenerated with an added f projector that was set by agreement with VASP.", "Holding 4f in the core leaves false steps in formation energy from one lanthanide to the next. The energy above the hull mostly cancels these steps. A frozen 4f shell overstates the lanthanides' contraction. In our r²SCAN tests against measured cells, insulators' volumes were typically 2% too large with Pr or Nd and 1 to 2% too small with Dy to Tm, against 0.5% too large with Y, La or Lu.", "r²SCAN puts Cu's and Ag's filled d levels too high, so such a compound's gap is typically 0.6 to 1.1 eV too narrow, and can close."], "values": {"formation_energy_eV_per_atom": -1.461, "energy_above_hull_meV_per_atom": 0, "band_gap_eV": 1.73, "gap_is_direct": false, "least_direct_gap_eV": 1.8, "density_g_per_cm3": 5.78, "volume_Å3_per_atom": 20.14, "magnetic_order_without_4f_moments": "none", "dimensions_of_bonding": 3, "is_polar": false, "nearest_neighbours_Å": {"Cu–S": 2.28, "Er–S": 2.64, "Rb–S": 3.29}, "neighbours": {"Rb": "8 S (2 at 3.29, 2 at 3.35 and 4 at 3.45 Å)", "Er": "6 S (1 at 2.64, 3 at 2.68 and 2 at 2.78 Å) and 5 Cu (1 at 3.24 and 4 at 3.27 Å) [ErS₆ octahedron, angles 87 to 94°]", "Cu1": "4 S (2 at 2.28 and 2 at 2.56 Å, the nearest two 118° apart) and 4 Er at 3.27 Å [CuS₄ tetrahedron, uneven bonds, angles 105 to 121°]", "Cu2": "4 S (2 at 2.34, 1 at 2.36 and 1 at 2.49 Å), 1 Cu at 2.58 Å and 3 Er (1 at 3.24 and 2 at 3.27 Å) [CuS₄ tetrahedron, angles 106 to 116°]", "S1": "2 Cu at 2.28 Å (118° apart), 2 Er at 2.64 Å and 2 Rb at 3.35 Å", "S2": "2 Cu at 2.34 Å (113° apart), 3 Er (1 at 2.68 and 2 at 2.78 Å) and 1 Rb at 3.29 Å", "S3": "3 Cu (1 at 2.36, 1 at 2.49 and 1 at 2.56 Å), 2 Er at 2.68 Å and 2 Rb at 3.45 Å"}, "shortest_distances_of_other_pairs_Å": {"Rb–Cu": 3.6, "Rb–Rb": 3.91, "Er–Er": 3.91}, "lowest_mixture_of_other_formulas": [{"formula": "RbEr2CuS4", "space_group": "Cmcm", "share_of_atoms": 0.727, "formation_energy_eV_per_atom": -1.918, "structure_is_by_analogy": true}, {"formula": "Cu3S2", "space_group": "P-42_1m", "share_of_atoms": 0.227, "formation_energy_eV_per_atom": -0.267, "structure_is_by_analogy": true}, {"formula": "Cu", "share_of_atoms": 0.045}], "energy_above_that_mixture_meV_per_atom": -5}, "measured": ["Measured at an unlisted temperature: a = 3.928 Å, b = 13.897 Å and c = 16.348 Å (Huang and Ibers, Journal of Solid State Chemistry 158, 299, 2001; COD 1526388). The relaxed volume is 0.7% smaller. In the measured cell, the relaxed fractional coordinates put every atom within 0.04 Å of its measured place.", "Measured: volume 20.28 Å³/atom (diffraction)."], "structure": {"cell": {"a": 3.912, "b": 13.828, "c": 16.381}, "sites": [["Rb", "4c", 0, 0.0653, 0.25], ["Er", "8f", 0, 0.1929, 0.5933], ["Cu", "4c", 0, 0.3465, 0.25], ["Cu", "8f", 0, 0.4176, 0.5371], ["S", "4c", 0, 0.762, 0.25], ["S", "8f", 0, 0.1676, 0.0687], ["S", "8f", 0, 0.4376, 0.1138]], "relaxed_in": "r²SCAN", "before_relaxation": {"source": "a measured one from the Crystallography Open Database", "space_group": "Cmcm", "cell": {"a": 3.928, "b": 13.897, "c": 16.348}, "sites": [["Rb", "4c", 0, 0.0659, 0.25], ["Er", "8f", 0, 0.1923, 0.5938], ["Cu", "4c", 0, 0.348, 0.25], ["Cu", "8f", 0, 0.4178, 0.5394], ["S", "4c", 0, 0.7593, 0.25], ["S", "8f", 0, 0.1701, 0.0694], ["S", "8f", 0, 0.4372, 0.1151]]}}, "notes_on_the_results": {"notes": ["Through its 6 S, Er shares edges with 4 Er and 5 Cu, and corners with 1 Er (Er–S–Er 153°) and 4 Cu. Through its 4 S, Cu1 shares edges with 4 Er, and corners with 6 Cu (Cu–S–Cu 118 to 152°). Through its 4 S, Cu2 shares edges with 3 Er and 1 Cu, and corners with 4 Er and 4 Cu (Cu–S–Cu 113 to 152°). That count leaves out Rb.", "The relaxed crystal is itself among the listed phases, one from the Materials Project, and the Materials Project or the COD lists a sample in its space group.", "No moments survive from a start with parallel spins.", "The band gap is indirect, from Γ to the zone-boundary point k = (0, 1, 0). The least direct gap lies at the zone-boundary point k = (0, 1, 0). Here k is in the reciprocal axes of the conventional cell."]}, "run_times": {"relaxation_and_ground_state": ["The learned potential PET-OMat, first guess at the structure, which DFT may not use (22 atoms): 8 s on 4 vCPUs (Intel Xeon).", "Our DFT code, r²SCAN single point (22 atoms, 24 k-points, spin-polarised): 32 s on 4 vCPUs (AMD EPYC).", "Our DFT code, r²SCAN single point (22 atoms, 96 k-points): 11 s on 16 vCPUs (AMD EPYC).", "Our DFT code, r²SCAN relaxation (22 atoms, 24 k-points, 6 steps): 15 s on 16 vCPUs (AMD EPYC).", "Our DFT code, r²SCAN single point with band energies, 2 runs (22 atoms, 24 k-points): 12 s (bands at 21 k-points) and 18 s (bands at 82 k-points) on 16 vCPUs (AMD EPYC).", "Our DFT code, r²SCAN single point with band energies (22 atoms, 24 k-points, bands at 10 k-points): 22 s on 4 vCPUs (AMD EPYC).", "Together these used 19 vCPU-minutes."]}}